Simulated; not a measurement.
{"film": "amorphous La₂Hf₂O₇", "guest": "Au", "method": "Plane-wave PAW DFT in our DFT code, at Γ, in fixed periodic cells with one added atom of the guest. Many starts were proposed by a learned potential, and r²SCAN found every structure here, with a cutoff of 330 eV, coarse grids and a held total spin. Energies are single points at those structures, with a free spin and the program's search for lower electronic states, in r²SCAN, r²SCAN+rVV10 and PBEsol at 570 eV, and in HSE06 and DD-PBE0 at 510 eV. (The cutoffs are smooth, and the program's warnings quote their upper ends, 10% higher.) Another method may prefer another site, spin or path than r²SCAN's. DD-PBE0 is PBE0 with 1/ε∞ of exact exchange, here 0.24. A full shell with a wide gap was tested for a magnetic state only in r²SCAN. There is no spin–orbit coupling, and no thermal or zero-point term. A cell's highest filled and lowest empty Kohn–Sham levels are given where they lie at the guest, shifted for its images, which can put them outside the gap.", "cells": "The film is modelled by 6 periodic cells, with no surface, which were chosen from 8 for a low energy and a wide gap. First the learned potential PET-MAD-S 1.6 quenched them from the melt at a median rate of about 80 K/ps, with springs to keep hot anions from pairing. r²SCAN, in an earlier build of our DFT code, then aged each by keeping whichever of over 100 local disturbances lowered it, and r²SCAN+rVV10 relaxed it to zero stress. This record uses 2 of them.", "check_against_measurements": "We found no measured energy of solution or charge level to check these against. Ten ions' bonds in silica, two silicate glasses and As₂Se₃ were a mean of 3.7% from those in X-ray absorption, and mostly too long, which missed our mark of 3%. The measured ions have compensating charges nearby, which these lack, and six are in a glass of another composition.", "known_errors": "Cells scatter by a median 0.14 eV, and in 10 trials another seed's first search moved the stablest energy by a mean of 0.15 eV (each about 6% of a typical one), and at worst by 0.65 eV. In cells four times as large, 9 energies at charge +1 moved by a mean of 0.02 eV (about 1%), 16 at +2 by 0.10 eV (2%), and 10 at higher charges by 0.25 eV (5%), and at worst by 0.53 eV. About a tenth of charged sites have a potential that is centred away from the guest, and can be further off. VASP's r²SCAN, at the same structures, differed from 21 energies of solution by a mean of 0.04 eV (1.5%). A search twice as hard found a site over 0.1 eV lower for 16 of 81 charges, and ended that much higher for 3. Real films have rarer and deeper sites, and other defects, than a few small cells do, and their density may differ.", "film_alone": {"atoms_in_a_cell": {"Hf": 20, "La": 20, "O": 70}, "density_g_per_cm3": 7.73, "r²SCAN_permittivity_at_Γ_as_a_median_of_three_cells": {"static": 21.91, "optical": 4.13}, "gap_at_Γ_eV": {"r²SCAN": 4.1, "r²SCAN+rVV10": 4.03, "PBEsol": 3.6, "HSE06": 5.19, "DD-PBE0": 5.84}}, "definitions": "An energy of solution is that of moving one atom from its own crystal (fcc Au, relaxed in each semilocal method on a dense mesh), or from the vacuum, to the lowest site found in a cell. Any electrons go to or from the middle of that method's gap. A real contact sets another Fermi level, and each eV higher adds the charge × 1 eV, so a negative energy needn't mean that the metal dissolves. A charge is the whole cell's, and needn't be the guest's oxidation state. Its images are corrected by Kumagai and Oba's scheme. Charges from −1 to +3 were tried. A learned potential relaxed over 100 starts in a cell, in its voids and its bonds, and at each charge r²SCAN relaxed the lowest few and some others. In cell 1 r²SCAN also started from low sites found there for Ni, Ru and Ir. In cell 2 r²SCAN also started from low sites found there for Mo and Ru. The guest replaces no atom, so a slow reaction with the film could end lower. A charge has values only if r²SCAN leaves no loose electron, hole or spin in the film in at least half of the cells, though the film's own bonds may take up or give a pair of electrons. A level under 0 or over the gap lies in a band. Two of the film's atoms count as bonded up to 0.33 Å over their covalent radii's sum, unless both are Si, Ge, B or P and they share two or more N, O or C neighbours. A bond is listed as broken or made only if their distance also changes by over 0.5 Å, and a metal's contacts with metals, Si or Ge aren't listed.", "stablest_charge_at_mid-gap": {"r²SCAN": "+1", "r²SCAN+rVV10": "+1", "PBEsol": "+1", "HSE06": "+1", "DD-PBE0": "+1"}, "its_mean_energy_of_solution_eV": {"from_its_crystal": {"r²SCAN": 1.59, "r²SCAN+rVV10": 1.41, "PBEsol": 1.6}, "from_the_free_atom": {"r²SCAN": -1.83, "r²SCAN+rVV10": -2.41, "PBEsol": -2.13, "HSE06": -1.27, "DD-PBE0": -1.3}}, "references'_moments_μB": {"the_free_atom": 1.0}, "mean_charge_levels_over_the_valence_edge_eV": {"r²SCAN": {"+3/+1": 0.57, "+1/−1": 2.11}, "r²SCAN+rVV10": {"+3/+1": 0.56, "+1/−1": 2.1}, "PBEsol": {"+3/+1": 0.45, "+1/−1": 1.83}, "HSE06": {"+3/+1": 1.23, "+1/−1": 2.91}, "DD-PBE0": {"+3/+1": 1.56, "+1/−1": 3.24}}, "methods_agree_on": {"the_stablest_charge": true, "the_sign_from_its_crystal": true, "the_sign_from_the_free_atom": true}, "by_charge": {"−1": {"mean_from_its_crystal_eV": {"r²SCAN": 1.71, "r²SCAN+rVV10": 1.57, "PBEsol": 1.68}, "mean_from_the_free_atom_eV": {"r²SCAN": -1.71, "r²SCAN+rVV10": -2.25, "PBEsol": -2.05, "HSE06": -0.64, "DD-PBE0": -0.66}, "r²SCAN_lowest_sites": {"cell 1": {"from_its_crystal_eV": 1.41, "charge_correction_in_that_eV": 0.11, "film's_bonds_changed": {"broken": {"Hf–O": 1, "La–O": 7}, "made": {"Hf–O": 1, "La–O": 6}}, "neighbours_Å": "O 2.56, Hf 2.76, La 3.23, La 3.27, La 3.42, La 3.58", "guest's_Bader_charge_e": -0.69, "cell's_moment_μB": 0, "highest_filled_level": {"over_the_film's_valence_edge_eV": 0.69, "share_on_the_guest": 0.37}, "lowest_empty_level": {"over_the_film's_valence_edge_eV": 4.06, "share_on_the_guest": 0.25}, "atoms_within_3.6_Å_of_the_guest_xyz": "O -2.29 -0.71 -0.93; Hf 2.60 0.94 -0.03; O 1.71 2.47 0.85; O 2.96 -1.09 0.19; La -2.65 -1.03 1.54; O -2.01 1.09 2.31; La 0.25 -1.73 -2.76; O 0.13 -2.71 2.02; O 2.37 1.39 -1.99; La 0.27 1.92 2.81; O -2.08 2.61 -0.77; La 2.05 -1.61 2.45"}, "cell 2": {"from_its_crystal_eV": 2.01, "charge_correction_in_that_eV": 0.12, "film's_bonds_changed": {"broken": {"Hf–O": 2, "La–O": 4}, "made": {"Hf–O": 3, "La–O": 3}}, "neighbours_Å": "O 2.36, Hf 2.74, La 3.01, Hf 3.01, La 3.16", "guest's_Bader_charge_e": -0.65, "cell's_moment_μB": 0, "highest_filled_level": {"over_the_film's_valence_edge_eV": 1.11, "share_on_the_guest": 0.36}, "atoms_within_3.6_Å_of_the_guest_xyz": "O -1.26 1.76 0.95; Hf 1.56 -0.80 -2.10; O 0.81 -0.12 2.82; O -2.15 1.16 -1.64; La -1.89 -2.31 -0.44; Hf 1.58 1.58 2.02; O -0.27 -1.80 -2.52; O -0.30 -2.85 1.26; La -0.36 2.95 -0.97; O 1.52 2.72 0.43; La 2.02 -1.85 1.59; O 2.72 -1.59 -0.60; O 3.01 0.44 1.15; O 2.37 1.08 -2.03; Hf -3.12 1.13 0.19"}}}, "0": {"mean_from_its_crystal_eV": {"r²SCAN": 2.43, "r²SCAN+rVV10": 2.26, "PBEsol": 2.37}, "mean_from_the_free_atom_eV": {"r²SCAN": -0.99, "r²SCAN+rVV10": -1.56, "PBEsol": -1.36, "HSE06": -0.15, "DD-PBE0": -0.17}, "r²SCAN_lowest_sites": {"cell 1": {"from_its_crystal_eV": 2.26, "film's_bonds_changed": {"broken": {"Hf–O": 1, "La–O": 8}, "made": {"Hf–O": 1, "La–O": 6}}, "neighbours_Å": "O 2.24, O 2.46, Hf 2.89, La 3.18", "guest's_Bader_charge_e": -0.21, "cell's_moment_μB": 1.0, "guest's_Hirshfeld_moment_μB": 0.38, "highest_filled_level": {"over_the_film's_valence_edge_eV": 1.43, "share_on_the_guest": 0.4}, "lowest_empty_level": {"over_the_film's_valence_edge_eV": 2.3, "share_on_the_guest": 0.4}, "atoms_within_3.6_Å_of_the_guest_xyz": "O -2.06 -0.71 -0.51; O 1.30 1.83 1.01; Hf 2.79 0.71 0.27; La 0.55 -1.96 -2.44; O -1.91 2.53 -0.40; La -2.37 -1.19 1.93; O 3.00 -1.24 0.54; O -1.77 0.95 2.65; O 2.66 1.20 -1.69; Hf -2.92 0.94 -1.43"}, "cell 2": {"from_its_crystal_eV": 2.61, "film's_bonds_changed": {"broken": {"Hf–O": 2, "La–O": 3}, "made": {"Hf–O": 3, "La–O": 2}}, "neighbours_Å": "O 2.16, Hf 2.88, Hf 3.01, La 3.06, La 3.26", "guest's_Bader_charge_e": -0.24, "cell's_moment_μB": 1.0, "guest's_Hirshfeld_moment_μB": 0.37, "highest_filled_level": {"over_the_film's_valence_edge_eV": 0.97, "share_on_the_guest": 0.36}, "lowest_empty_level": {"over_the_film's_valence_edge_eV": 1.87, "share_on_the_guest": 0.4}, "atoms_within_3.6_Å_of_the_guest_xyz": "O -1.15 1.67 0.75; O 0.87 -0.09 2.66; Hf 1.60 -0.78 -2.26; O -2.06 1.11 -1.82; O -0.23 -2.76 1.08; Hf 1.71 1.59 1.90; La -1.87 -2.34 -0.61; O 2.49 -1.67 -0.67; O 1.60 2.70 0.29; O -0.22 -1.78 -2.60; La -0.27 2.97 -1.14; Hf -3.06 1.10 -0.01; La 2.09 -1.92 1.60; O 3.08 0.41 1.01; O 2.38 1.11 -2.15"}}}, "+1": {"mean_from_its_crystal_eV": {"r²SCAN": 1.59, "r²SCAN+rVV10": 1.41, "PBEsol": 1.6}, "mean_from_the_free_atom_eV": {"r²SCAN": -1.83, "r²SCAN+rVV10": -2.41, "PBEsol": -2.13, "HSE06": -1.27, "DD-PBE0": -1.3}, "r²SCAN_lowest_sites": {"cell 1": {"from_its_crystal_eV": 1.62, "charge_correction_in_that_eV": 0.03, "film's_bonds_changed": {"broken": {"Hf–O": 1, "La–O": 8}, "made": {"Hf–O": 1, "La–O": 6}}, "neighbours_Å": "O 2.01, O 2.01, La 3.46", "guest's_Bader_charge_e": 0.28, "cell's_moment_μB": 0, "lowest_empty_level": {"over_the_film's_valence_edge_eV": 3.73, "share_on_the_guest": 0.26}, "atoms_within_3.6_Å_of_the_guest_xyz": "O -1.64 -1.00 -0.59; O 1.36 1.23 0.83; O -1.68 2.26 -0.43; O -1.47 0.61 2.67; Hf -2.68 0.63 -1.45; Hf 3.09 0.33 0.26; La -1.98 -1.56 1.97; O 2.99 -1.58 0.48; La 0.87 -2.32 -2.41; Hf -2.23 2.13 1.58; O 2.95 0.82 -1.69; La 0.76 3.45 -0.12"}, "cell 2": {"from_its_crystal_eV": 1.57, "charge_correction_in_that_eV": -0.01, "film's_bonds_changed": {"broken": {"Hf–O": 2, "La–O": 17}, "made": {"Hf–O": 1, "La–O": 18}}, "neighbours_Å": "O 2.02, O 2.04, La 3.33", "guest's_Bader_charge_e": 0.27, "cell's_moment_μB": 0, "atoms_within_3.6_Å_of_the_guest_xyz": "O -1.59 -1.01 -0.73; O 1.26 0.67 1.45; O 1.42 1.44 -2.01; Hf -2.38 -0.80 1.39; Hf 1.36 -1.25 2.23; O -0.63 -1.87 2.18; O -1.94 2.15 -1.28; O -2.08 1.14 2.11; O 3.04 -0.77 -0.74; La -0.65 3.24 0.47; Hf -0.44 2.13 -2.70; O 1.86 -2.79 1.02; O -0.92 0.26 -3.44"}}}, "+2": {"mean_from_its_crystal_eV": {"r²SCAN": 3.5, "r²SCAN+rVV10": 3.27, "PBEsol": 3.42}, "mean_from_the_free_atom_eV": {"r²SCAN": 0.07, "r²SCAN+rVV10": -0.55, "PBEsol": -0.31, "HSE06": 0.58, "DD-PBE0": 0.55}, "r²SCAN_lowest_sites": {"cell 1": {"from_its_crystal_eV": 3.65, "charge_correction_in_that_eV": 0.24, "film's_bonds_changed": "none", "neighbours_Å": "O 2.02, O 2.12, O 2.23, O 2.35", "guest's_Bader_charge_e": 0.7, "cell's_moment_μB": 1.0, "guest's_Hirshfeld_moment_μB": 0.43, "highest_filled_level": {"over_the_film's_valence_edge_eV": 0.16, "share_on_the_guest": 0.37}, "lowest_empty_level": {"over_the_film's_valence_edge_eV": 1.15, "share_on_the_guest": 0.43}, "atoms_within_3.6_Å_of_the_guest_xyz": "O 0.27 1.61 1.19; O 0.02 -1.76 -1.18; O -2.09 -0.75 0.12; O 2.07 0.30 -1.08; Hf 2.02 -1.86 -0.66; O 2.61 -0.92 1.12; La -1.80 -0.40 -2.51; O -0.03 1.21 -3.05; La -1.03 -2.88 1.21; La -1.87 2.65 1.05; La 1.95 2.80 -0.33; O -2.46 1.89 -1.61; O 0.36 -2.07 2.89; La 1.78 1.06 2.94"}, "cell 2": {"from_its_crystal_eV": 3.36, "charge_correction_in_that_eV": 0.07, "film's_bonds_changed": {"broken": {"Hf–O": 2, "La–O": 16}, "made": {"Hf–O": 1, "La–O": 17}}, "neighbours_Å": "O 2.01, O 2.14, O 2.21", "guest's_Bader_charge_e": 0.59, "cell's_moment_μB": 1.0, "guest's_Hirshfeld_moment_μB": 0.35, "highest_filled_level": {"over_the_film's_valence_edge_eV": -0.12, "share_on_the_guest": 0.3}, "lowest_empty_level": {"over_the_film's_valence_edge_eV": 0.93, "share_on_the_guest": 0.36}, "atoms_within_3.6_Å_of_the_guest_xyz": "O -1.98 -0.34 0.00; O 2.12 -0.22 -0.23; O 0.44 1.04 1.90; O 0.82 1.90 -1.62; Hf 0.75 -0.87 2.68; Hf 1.64 -2.48 -0.53; O 1.17 -1.53 -2.34; O 1.26 -2.44 1.48; Hf 2.10 0.43 -2.26; O -1.23 -1.44 2.60; O -0.33 -3.20 -0.78; O -1.47 0.61 -2.99; La -1.23 -1.87 -2.64; Hf -2.96 -0.36 1.87; Hf -1.05 2.53 -2.32"}}}, "+3": {"mean_from_its_crystal_eV": {"r²SCAN": 4.55, "r²SCAN+rVV10": 4.3, "PBEsol": 4.3}, "mean_from_the_free_atom_eV": {"r²SCAN": 1.13, "r²SCAN+rVV10": 0.49, "PBEsol": 0.57, "HSE06": 1.45, "DD-PBE0": 1.42}, "r²SCAN_lowest_sites": {"cell 1": {"from_its_crystal_eV": 4.48, "charge_correction_in_that_eV": 0.38, "film's_bonds_changed": {"broken": {"Hf–O": 1, "La–O": 3}, "made": {"La–O": 4}}, "neighbours_Å": "O 1.98, O 2.01, O 2.02, O 2.14, La 3.08", "guest's_Bader_charge_e": 1.09, "cell's_moment_μB": 0, "lowest_empty_level": {"over_the_film's_valence_edge_eV": 1.88, "share_on_the_guest": 0.39}, "atoms_within_3.6_Å_of_the_guest_xyz": "O 1.94 0.36 0.13; O 0.38 -1.27 1.52; O -1.94 -0.54 0.24; O -0.19 1.41 -1.59; O -0.42 -2.52 -1.56; La -0.80 2.82 0.95; Hf 2.42 -0.63 2.01; La 1.02 -3.37 -0.07; La -2.55 -1.77 -1.80"}, "cell 2": {"from_its_crystal_eV": 4.63, "charge_correction_in_that_eV": 0.51, "film's_bonds_changed": {"broken": {"Hf–O": 1, "La–O": 5}, "made": {"Hf–O": 1, "La–O": 6}}, "neighbours_Å": "O 1.97, O 2.01, O 2.04, O 2.05", "guest's_Bader_charge_e": 1.06, "cell's_moment_μB": 0, "lowest_empty_level": {"over_the_film's_valence_edge_eV": 1.77, "share_on_the_guest": 0.38}, "atoms_within_3.6_Å_of_the_guest_xyz": "O 0.73 -1.05 1.50; O 0.44 1.60 1.13; O -0.58 1.35 -1.42; O -0.27 -1.78 -0.98; La 0.32 -0.51 -2.96; La -1.51 -0.58 2.62; O -2.64 1.11 1.36; Hf 1.97 0.41 2.47; O 2.97 0.87 0.74; O -2.34 -2.09 0.75; O 2.43 0.43 -2.10; La 1.86 2.48 -0.97; La -1.72 3.01 0.48"}}}}, "doubts": ["Some of these results are doubtful; see the notes after them."], "notes_on_the_results": {"doubts": ["At charge +2 in cell 2, the charge may only just stay at the guest, as it didn't in the search's first look, which can have been at another site.", "At charge +3 in cell 2, the film ends 0.08 eV lower in r²SCAN once the guest is taken out again, and that gain isn't counted."]}, "run_times": ["the guest's starting places, by geometry alone, 2 runs: 9 to 10 s each on 4 vCPUs (AMD EPYC 9755).", "relaxations with a learned potential, and not DFT, 20 runs (111 atoms): 3 to 11 s each on one shared H100.", "relaxations at each charge, in r²SCAN at the searches' cutoff, in our DFT code, 2 runs (111 atoms): 170 to 210 s each on one H100.", "relaxations at each charge, in r²SCAN at the searches' cutoff, in our DFT code, 10 runs (111 atoms): 494 to 2,497 s each on 4 vCPUs (AMD EPYC 9755).", "relaxations of the film with the guest taken out, in r²SCAN at the searches' cutoff, in our DFT code, 6 runs (110 atoms): 449 to 1,127 s each on 4 vCPUs (AMD EPYC 9755).", "single points in r²SCAN, with the search for lower states, in our DFT code, 6 runs (110 atoms): 142 to 666 s each on 8 vCPUs (AMD EPYC 9755).", "single points in r²SCAN, then r²SCAN+rVV10, then PBEsol, with the search for lower states, in our DFT code, 12 runs (110 to 111 atoms): 332 to 793 s each on 8 vCPUs (AMD EPYC 9755, Intel Xeon).", "single points in HSE06, then DD-PBE0, with the search for lower states, in our DFT code, 12 runs (110 to 111 atoms): 18 to 64 s each on one H100.", "the free atom in r²SCAN, in our DFT code (1 atoms): 26 s on 8 vCPUs (AMD EPYC).", "the free atom in r²SCAN+rVV10, in our DFT code (1 atoms): 33 s on 8 vCPUs (AMD EPYC).", "the free atom in PBEsol, in our DFT code (1 atoms): 16 s on 8 vCPUs (AMD EPYC).", "the free atom in HSE06, in our DFT code (1 atoms): 22 s on 8 vCPUs (AMD EPYC).", "the free atom in DD-PBE0, in our DFT code (1 atoms): 123 s on 8 vCPUs (Intel Xeon).", "the guest's own crystal, relaxed in r²SCAN, in our DFT code (1 atoms): 10 s on 8 vCPUs (AMD EPYC).", "the guest's own crystal, relaxed in r²SCAN+rVV10, in our DFT code (1 atoms): 11 s on 8 vCPUs (AMD EPYC).", "the guest's own crystal, relaxed in PBEsol, in our DFT code (1 atoms): 8 s on 8 vCPUs (AMD EPYC)."]}